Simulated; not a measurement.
{"formula": "Ag3VS4", "space_group": "Pmn2_1", "property": "piezoelectric response", "method": {"name": "r²SCAN, from the Berry phases and stresses of strained cells, the Born charges and the vibrations at Γ, at 0 K", "program": "dft", "known_error": "In our tests of r²SCAN on three crystals like wurtzite, d₃₃ was 2 to 20% from the measured one, and a soft crystal's coefficients, or those whose electrons' and atoms' parts largely cancel, can be much further off."}, "notes": ["The coefficients are the independent ones of one domain, in Voigt's notation, with x along a and y in the plane of a and b. e is for a held strain, and d for a free crystal. Both change sign in the inverted crystal.", "The remaining notes are on the crystal's structure and ground state.", "r²SCAN puts Cu's and Ag's filled d levels too high, so such a compound's gap is typically 0.6 to 1.1 eV too narrow, and can close."], "structure": {"cell": {"a": 7.736, "b": 6.824, "c": 6.692}, "sites": [["Ag", "2a", 0, 0.1507, 0], ["Ag", "4b", 0.2487, 0.3221, 0.4933], ["V", "2a", 0, 0.8218, 0.5137], ["S", "2a", 0, 0.1193, 0.626], ["S", "2a", 0, 0.8242, 0.1921], ["S", "4b", 0.2309, 0.6716, 0.6204]], "relaxed_in": "r²SCAN", "starting_structure": "a calculated one from the Alexandria database"}, "values": {"largest_longitudinal_e_C_per_m2": 0.36, "largest_longitudinal_d_pC_per_N": 13.7, "largest_shear_d_pC_per_N": 22.2, "size_of_hydrostatic_d_pC_per_N": 4.7, "largest_longitudinal_g_mV_m_per_N": 102, "largest_thickness_coupling_k2_percent": 1.0, "largest_shear_thickness_coupling_k2_percent": 5.4, "largest_clamped_film_e31f_C_per_m2": 0.49, "largest_harvesting_figure_GPa": 1.9, "e_C_per_m2": {"e15": 0.14, "e24": 0.23, "e31": 0.3, "e32": 0.28, "e33": -0.36}, "d_pC_per_N": {"d15": 13.6, "d24": 22.2, "d31": 10.1, "d32": 8.3, "d33": -13.7}, "elastic_constants_GPa": {"C11": 63.2, "C12": 47.5, "C13": 53.7, "C22": 66.9, "C23": 55.3, "C33": 99.4, "C44": 10.5, "C55": 10.7, "C66": 8.7}}, "ground_state": {"method": "r²SCAN", "program": "dft", "energy_above_hull_meV_per_atom": 0, "magnetic_order": "none"}, "notes_on_the_results": {"notes": ["The longitudinal e is largest in size along c, at −0.36 C/m². Of that, +0.75 comes from the electrons with the atoms held, and −1.11 from the atoms' shifts, to which the vibration at 453 cm⁻¹ (50% S and 50% V, by kinetic energy) gives −0.65.", "A plate's most nearly longitudinal thickness vibration has a coupling k² of up to 1.0%, with the plate's normal along c. Along it, the static permittivity with the cell held is 14.0, and the stiffness against stretching is 99 GPa. A shear thickness vibration's k² is up to 5.4%, with the normal along (x, y, z) = (0.00, 0.53, 0.85). Its motion is along (x, y, z) = (0.00, 0.90, −0.43), with an e of 0.29 C/m² in size and a stiffness at zero field of 12.3 GPa. The static permittivity along that normal is 13.6.", "In a film that its substrate holds in the plane, the transverse coefficient e₃₁,f, which is the charge on its faces for a stretch in the plane, is up to 0.49 C/m² in size, with the film's normal along c. With that normal, e₃₁,f is +0.49 C/m² for a stretch along (x, y, z) = (1.00, 0.00, 0.00), against +0.48 for one across that. Of the +0.49, −0.74 comes from the electrons with the atoms held, and +1.23 from the atoms' shifts, to which the vibration at 453 cm⁻¹ (50% S and 50% V, by kinetic energy) gives +0.64. The harvesting figure e₃₁,f²/ε is up to 1.9 GPa, with the normal along c, where the film's relative permittivity is 14.1.", "In size, the largest longitudinal d is 13.7 pC/N, along c. The largest voltage coefficient g of a plate with electrodes on its faces, which is d over the free crystal's permittivity, both along its normal, is 102 mV m/N, along c. The largest shear coefficient of any cut is 22.2 pC/N in size, with the field along b, and the shear in a plane that contains the field. The hydrostatic coefficient, which is the polarisation that an equal pressure on all sides gives, is 4.7 pC/N in size. For a field along the polar axis, in whichever sense gives the larger result, the least of the three principal strain coefficients is −10.1 pC/N."]}, "run_times": {"this_property": ["r²SCAN DFPT Γ-point phonons, permittivity and Born charges with their ground state (16 atoms, 72 k-points, further k-points of its own for the field's response): 3.0 min on 16 vCPUs (Intel Xeon).", "r²SCAN single point with Berry-phase polarisation (16 atoms, 5×5×5 k-mesh): 60 s on 4 vCPUs (Intel Xeon).", "r²SCAN single point with Berry-phase polarisation, 6 runs (16 atoms, 5×5×5 k-mesh): 18 to 40 s each on 16 vCPUs (Intel Xeon), summing to 3.0 min.", "Together these used 99 vCPU-minutes."]}}